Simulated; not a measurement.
{"formula": "Ga2O3", "space_group": "C2/m", "property": "phonon-limited carrier mobility", "of": {"carriers": "electrons"}, "method": {"name": "Iterated Boltzmann equation with all phonons and electron–phonon matrix elements in PBEsol at the structure given, dipoles and quadrupoles included, on bands that our own script fitted to HSE06's, without spin–orbit coupling", "program": "ABINIT 10.8.3, and our DFT code for HSE06's bands", "known_error": "It leaves out defects, dopants, polarons and two-phonon scattering, and in our tests ten mobilities of crystals without oxygen came out 0.7 to 3.2 times those measured, and those of KTaO₃'s and anatase's electrons, which lie in bands of d states, five and eight times."}, "notes": ["The conductivity mass is the harmonic mean over three axes.", "The permittivities are PBEsol's, with its gap widened by 1.88 eV, as much as HSE06 widens it between PBEsol's edges. 1/ε∞ − 1/ε₀, together with the polar phonons' energy, sets how strongly those of long wavelength scatter. The polar phonons that scatter most may lie below the highest. At shorter wavelengths the scattering keeps more of PBEsol's own screening.", "Values without an axis are means over directions.", "The acoustic phonons' share is that of the resistivity's mean over directions, on the coarser mesh of wavevectors.", "The remaining notes are on the crystal's structure and ground state.", "The gap in r²SCAN is typically 20 to 30% too narrow, by our tests."], "caution": "Some of these results are doubtful; see the notes after them.", "values": {"drift_mobility_300K_cm2_per_V_s": 280, "principal_drift_mobility_300K_cm2_per_V_s": [250, 290, 310], "weighted_mobility_300K_cm2_per_V_s": 40, "diffusion_coefficient_300K_cm2_per_s": 7.2, "momentum_relaxation_time_300K_fs": 45, "acoustic_branches_share_of_resistance_to_nearest_5_percent": 0, "conductivity_mass_300K_in_electron_masses": 0.28, "principal_conductivity_mass_300K_in_electron_masses": [0.27, 0.28, 0.28], "density_of_states_mass_of_all_valleys_300K_in_electron_masses": 0.27, "effective_density_of_states_300K_1e19_per_cm3": 0.36, "modelled_seebeck_coefficient_at_1e18_per_cm3_300K_microvolt_per_K": -280, "modelled_highest_power_factor_300K_microwatt_per_cm_K2": 4.4, "electronic_permittivity": 3.6, "static_permittivity": 11.4, "highest_phonon_energy_meV": 98}, "structure": {"cell": {"a": 12.255, "b": 3.039, "c": 5.808, "beta": 103.81}, "sites": [["Ga", "4i", 0.0905, 0, 0.2948], ["Ga", "4i", 0.3413, 0, 0.1855], ["O", "4i", 0.1642, 0, 0.6092], ["O", "4i", 0.1733, 0, 0.0635], ["O", "4i", 0.4963, 0, 0.7562]], "relaxed_in": "r²SCAN", "starting_structure": "a measured one from the Crystallography Open Database"}, "measured": ["The measured electron mass is 0.28 mₑ (quoted by Barbosa et al., arXiv:1908.09569, 2019).", "The measured static permittivity is 10.11, along a, by terahertz transmission, on a single crystal (Gopalan et al., arXiv:2010.03107, 2020). In this crystal's measurements, a, b and c should be those of about 12.21, 3.04 and 5.80 Å. They haven't been renamed to suit the calculated cell, which may name its axes otherwise, as may the papers.", "The measured static permittivity is 10.6, along b, by terahertz ellipsometry, on a single crystal (Gopalan et al., arXiv:2010.03107, 2020). In this crystal's measurements, a, b and c should be those of about 12.21, 3.04 and 5.80 Å. They haven't been renamed to suit the calculated cell, which may name its axes otherwise, as may the papers.", "The measured static permittivity is 12.4, along c, by terahertz ellipsometry, on a single crystal (Gopalan et al., arXiv:2010.03107, 2020). In this crystal's measurements, a, b and c should be those of about 12.21, 3.04 and 5.80 Å. They haven't been renamed to suit the calculated cell, which may name its axes otherwise, as may the papers.", "The measured electronic permittivity is 3.48, along a, by spectroscopic ellipsometry, on a single crystal (Sturm et al., arXiv:1507.05401, 2015). In this crystal's measurements, a, b and c should be those of about 12.21, 3.04 and 5.80 Å. They haven't been renamed to suit the calculated cell, which may name its axes otherwise, as may the papers.", "The measured electronic permittivity is 3.63, along b, by spectroscopic ellipsometry, on a single crystal (Sturm et al., arXiv:1507.05401, 2015). In this crystal's measurements, a, b and c should be those of about 12.21, 3.04 and 5.80 Å. They haven't been renamed to suit the calculated cell, which may name its axes otherwise, as may the papers.", "The measured electronic permittivity is 3.56, along c, at 0.75 eV, by spectroscopic ellipsometry, on a single crystal (Mock et al., arXiv:1704.06711, 2017). In this crystal's measurements, a, b and c should be those of about 12.21, 3.04 and 5.80 Å. They haven't been renamed to suit the calculated cell, which may name its axes otherwise, as may the papers.", "A mass that is measured cold, with few carriers, is for the band's edge, and in a polar crystal is raised by phonons, unless it has been corrected for that. A light band usually flattens away from its edge, so a mean over warm carriers is somewhat heavier.", "A static permittivity can change greatly with temperature where a phonon is soft."], "ground_state": {"method": "r²SCAN", "program": "our DFT code", "energy_above_hull_meV_per_atom": 0, "magnetic_order": "none"}, "notes_on_the_results": {"notes": ["The power factor isn't converged with the carriers' mesh of wavevectors.", "The electrons lie in one valley at Γ.", "The Seebeck coefficient and the power factor are from a model with these carriers alone, in which the conductivity is a power of the energy, fitted to the Boltzmann equation's solution. The power factor is the highest within the doping that the model covers, at about 4 × 10¹⁸ per cm³. The model leaves out scattering by dopants, screening by their carriers, and phonon drag. In our tests on 19 samples of seven crystals, within the doping that it covers, the model gave 0.3 to 1.4 times the measured Seebeck coefficients, and typically 0.8 times. It gave 1.2 to 6 times four measured power factors. Whether a crystal with so wide a gap can be doped that far isn't calculated. With a third as many wavevectors the power factor is 29% higher, so it isn't converged and is probably too high.", "With PBEsol's own bands (conductivity mass 0.25 mₑ) and electronic permittivity (4.2), the mobility would be about 1.3 times as high. With a third as many wavevectors for the carriers, the mobility is 19% higher, so a finer mesh would probably lower it further. That is for the mean. The coarser mesh gives principal values of 300, 340 and 370.", "The carriers' mesh leaves some of these values rough, and a second run, on a finer one, gave no result that could be used."]}, "run_times": {"this_property": ["ABINIT, PBEsol search for band valleys with its ground state (10 atoms): 13 min on 32 vCPUs (AMD EPYC).", "ABINIT, PBEsol DFPT electron–phonon coupling with its ground state and iterative Boltzmann mobilities (10 atoms, 75-point q-mesh, k-meshes up to 70×70×36 near the band edge): 8.0 h on 60 vCPUs (Intel Xeon).", "ABINIT, PBEsol DFPT electron–phonon coupling with its ground state and iterative Boltzmann mobilities, unfinished (10 atoms, 75-point q-mesh): 20 h on 60 vCPUs (AMD EPYC)."]}}